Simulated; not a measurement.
{"formula": "DyZn3", "space_group": "Pnma", "property": "optical response and colour of a metal", "method": {"name": "r²SCAN", "program": "our DFT code", "known_error": "In our tests on 21 metals, its reflectance near 633 nm missed the measured one by 4 percentage points in the median, but by 19 to 28 in copper, TiN and AuAl₂, and in an earlier test by 38 in VN."}, "notes": ["The spectrum is that of independent particles, without local fields or spin–orbit coupling. The free electrons' damping isn't calculated, but taken as 0.1 eV. The transitions between bands are smeared by 0.1 eV, and their lifetimes, which would smooth peaks and dips, are left out.", "A reflectance is a flat surface's at normal incidence, and the colour is that of its mirror reflection in daylight. They and ε are means over polarisations. The film is free-standing and has that mean ε, and the sunlight is AM1.5G. The sphere is far smaller than the wavelength, and a value for a range is a mean over photon energy. The dip is the lowest clear local minimum from 390 to 750 nm, and its place is only rough.", "The 4f electrons of Dy are held in the core, so every transition from or to them is missing.", "The lowest plasmon is taken as the first energy at which ε₁ rises through zero with an ε₂ under 2, or under 5 if that zero is sharp. The strongest peak of energy loss can lie far higher. Over 8 eV ε₁ often grazes zero, so the plasmon can be many eV wide, and another zero could have counted. Its energy hasn't been tested against measurement.", "The remaining notes are on the crystal's structure and ground state.", "Dy is calculated as trivalent, with its 4f electrons held in the core, so their moment and levels are left out. Its PAW file is pslibrary's, regenerated with an added f projector that was set by agreement with VASP."], "values": {"unscreened_plasma_energy_of_free_electrons_eV": 3.73, "least_unscreened_plasma_energy_over_polarisations_eV": 3.24, "polarisation_of_plasmon_and_onset": "along b", "lowest_plasmon_eV": 13.57, "interband_onset_eV": null, "reflectance_percent": {"450 nm": 54, "550 nm": 54, "633 nm": 56, "650 nm": 56}, "permittivity_at_633_nm": {"ε1": -1.4, "ε2": 20}, "dip_in_reflectance": {"wavelength_nm": 480, "reflectance_percent": 53}, "interband_ε2": {"0.5 eV": 60, "0.75 eV": 43, "1 eV": 40, "1.25 eV": 32, "1.5 eV": 28, "2 eV": 20, "3 eV": 15, "5 eV": 7.2}, "plasmonic_quality_−ε1/ε2_at_633_nm": 0.07, "colour_CIELAB": {"L*": 79, "a*": 1, "b*": 0, "C*": 1}, "sunlight_absorbed_by_an_opaque_piece_percent": 40, "daylight_through_a_10_nm_film_percent": 22, "width_of_hyperbolic_range_eV": 0.0, "absorption_of_a_small_sphere_in_water_um2_per_um3": {"400 to 700 nm": 14, "700 to 1350 nm": 4.8}, "mean_interband_ε2_from_800_to_2500_nm": 39}, "structure": {"cell": {"a": 6.628, "b": 4.329, "c": 9.956}, "sites": [["Dy", "4c", 0.2198, 0.25, 0.1606], ["Zn", "4c", 0.0839, 0.25, 0.8534], ["Zn", "4c", 0.2786, 0.25, 0.4558], ["Zn", "4c", 0.4628, 0.25, 0.8944]], "relaxed_in": "r²SCAN", "starting_structure": "a measured one from the Crystallography Open Database"}, "ground_state": {"method": "r²SCAN", "program": "our DFT code", "energy_above_hull_meV_per_atom": 0, "magnetic_order_without_4f_moments": "none"}, "notes_on_the_results": {"notes": ["The free electrons' plasma energy is 3.73 eV (3.7 along a, 4.1 along b and 3.2 along c). The plasmon is given for light polarised along b, where the crystal conducts best. That polarisation's ε₁ first rises through zero at 0.78 eV, but with an ε₂ of 42 that is too damped to count as a plasmon. The lowest zero that is sharp, or has little loss, is the plasmon at 13.57 eV.", "For light polarised along b, the ε₂ of the transitions between bands is already over 1 at 0.3 eV, the lowest energy that is looked at, so no onset is given. A clear window, in which it stays under 1 just above the plasmon, is looked for only where the plasmon lies under 5 eV.", "At 633 nm, by axis, ε is −1.3 + 17i along a, −5.3 + 16i along b and 2.3 + 28i along c. Depending on the polarisation, it reflects 53% along a, 58% along b and 58% along c, a contrast of 5 points.", "The absorption of a small sphere of it in water has no strong, clear peak between 0.5 and 5 eV, but rises to 72 μm² per μm³ by 5 eV. The sphere's plasmon needs ε₁ near −3.5 and a small ε₂.", "From 1.72 eV to 3.25 eV, ε₁ is negative for one polarisation and positive for another, and that is the widest of several such stretches. But to count as hyperbolic it has to be larger in size than ε₂ in both, and no such range is 0.05 eV wide. Within that stretch it comes nearest at 2.68 eV, where ε is 0.71 + 21i along a, 2.7 + 12i along b and −9.8 + 18i along c."]}, "run_times": {"this_property": ["Our DFT code, r²SCAN single point with independent-particle optics (16 atoms, 210 k-points, 104 empty bands): 63 min on 4 vCPUs (AMD EPYC)."]}}